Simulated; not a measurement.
{"formula": "SrO", "space_group": "P6_3/mmc", "property": "lattice thermal conductivity", "of": {"temperature_K": 300}, "method": {"name": "the phonons' Boltzmann equation with three-phonon, four-phonon and isotope scattering, and wave-like tunnelling between branches, on forces from r²SCAN", "program": "The DFT code, phono3py 4.13 and FourPhonon 1.3, with our own scripts for the force constants", "known_error": "Our test against measurement left out runs that failed such a check."}, "notes": ["An element's sites are numbered in the order in which the structure lists them.", "Wavevectors q are in the reciprocal axes of the conventional cell.", "The remaining notes are on the crystal's structure and ground state.", "The gap in r²SCAN is typically 20 to 30% too narrow, by our tests."], "caution": "Some of these results are doubtful; see the notes after them.", "structure": {"cell": {"a": 3.609, "c": 48.526}, "sites": [["Sr", "2a", 0, 0, 0], ["Sr", "2c", "1/3", "2/3", 0.25], ["Sr", "4e", 0, 0, 0.1254], ["Sr", "4f", "1/3", "2/3", 0.0627], ["Sr", "4f", "1/3", "2/3", 0.6873], ["O", "4e", 0, 0, 0.2181], ["O", "4f", "1/3", "2/3", 0.1564], ["O", "4f", "1/3", "2/3", 0.5309], ["O", "4f", "1/3", "2/3", 0.5946]], "relaxed_in": "r²SCAN", "starting_structure": "a guess, made by putting other elements into another crystal's structure, and relaxing or resizing it with learned potentials"}, "values": {"conductivity_W_per_m_K": null}, "ground_state": {"method": "r²SCAN", "program": "dft", "energy_above_hull_meV_per_atom": 37, "magnetic_order": "none"}, "notes_on_the_results": {"notes": ["The conductivity isn't settled, since the mesh of phonons is too coarse for it.", "The solution itself came to 7.13 W/(m K), as a mean over directions. That and the figures below may be far off, and count as no values. The force constants were fitted to the forces in 44 randomly displaced supercells, with Born charges found by perturbation theory with r²SCAN.", "By direction, the solution came to 6.78 W/(m K) in the plane of a and b, and 7.83 along c. These values by direction aren't settled, since the mesh of phonons is too coarse for them.", "The heat capacity is 2.17 MJ/(m³ K). In displacements as large as classical thermal motion's, the cubic forces are 16% of the harmonic ones. The strongest bonds set that figure, which says little of a loosely held atom. Over all the modes, most of which carry little heat, the phonons' widths are on average 2.9% of their frequencies. Four-phonon collisions make 8% of the scattering of those that carry the heat.", "Half of the heat is carried by phonons below 85 cm⁻¹, and nine tenths below 163, in a spectrum that reaches 477. Half is carried by free paths of over 31 nm, in modes that hold 1.3% of the heat capacity. Half is carried by phonons that are faster than 2.9 km/s, and half by those that live longer than 7.4 ps. These medians follow whichever modes still carry the heat, so more scattering can raise them.", "By frequency, in steps of 20 cm⁻¹ from zero, the shares of the heat are 5, 12, 23, 7, 22, 7, 6, 5, 3 and 3%, with 5% above 200. By branch, counted from the lowest at each wavevector, the first 6 carry 5, 9, 3, 4, 6 and 2%, and the other 90 together 71%.", "These are the 8 modes with the largest shares of the heat on this mesh of 147 wavevectors, each with its number of equivalent wavevectors, its frequency, speed and lifetime, and their joint share: branch 8 at q = (0, 0, 1/3), ×2, 28 cm⁻¹, 6.2 km/s, 170 ps, 11.3%; branch 15 at q = (1/7, 0, 1/3), ×12, 85 cm⁻¹, 5.2 km/s, 7.5 ps, 6.3%; branch 2 at q = (1/7, 0, 1/3), ×12, 48 cm⁻¹, 2.9 km/s, 22 ps, 5.6%; branch 5 at q = (0, 0, 1/3), ×2, 14 cm⁻¹, 6.2 km/s, 570 ps, 3.8%; branch 2 at q = (1/7, 0, 0), ×6, 48 cm⁻¹, 2.9 km/s, 23 ps, 3.1%; branch 14 at q = (1/7, 0, 0), ×6, 85 cm⁻¹, 5.1 km/s, 7.5 ps, 3.1%; branch 1 at q = (1/7, 0, 1/3), ×12, 46 cm⁻¹, 2.8 km/s, 11 ps, 2.8%; branch 15 at q = (0, 0, 1/3), ×2, 56 cm⁻¹, 6.0 km/s, 37 ps, 2.3%. The modes nearest Γ also stand for the longer waves that the mesh misses, so their shares, and those of the lowest frequencies, depend on the mesh.", "It would be 9% higher without four-phonon scattering, the same with one isotope of each element, and the same by relaxation times, which treat every collision as resisting the flow. Tunnelling between modes gives 8% of it, or 0.56 W/(m K), which is left out of the shares of the heat above. Our own correction for the longest sound waves, which phono3py's mesh samples poorly, has taken 17% off the conductivity. In grains of 100 nm, whose walls scatter every phonon, it is 4.99 W/(m K), or 70% as much. That includes 0.56 W/(m K) of tunnelling, which was calculated again with the walls' scattering added to the modes' widths. Of the heat in those grains, tunnelling aside, half is carried below 90 cm⁻¹ and nine tenths below 187, and the lowest three branches carry 15%. Tunnelling isn't calculated again for the mean values without four-phonon scattering and with one isotope of each element, but is held at 0.56 W/(m K).", "By the fitted force constants, the lowest optical mode at Γ is 20 cm⁻¹, moving the atoms mostly perpendicular to c, with 85% of its kinetic energy on Sr (35% on Sr5 and 24% on Sr3) and 15% on O; and the lowest mode of the waves that double the cell, at A, is 10 cm⁻¹, moving the atoms mostly perpendicular to c, with 85% of its kinetic energy on Sr (22% on Sr5 and 21% on Sr3) and 15% on O. Under 40 cm⁻¹ the fit can be off by tens of cm⁻¹, and can hide a weak instability. A mode can be low because its atoms are heavy, so these shares needn't show which atom is held most loosely.", "A separate calculation of its harmonic spectrum, by frozen waves, found no imaginary mode at its own wavevectors.", "The remaining notes are on the crystal's structure and ground state.", "The crystal's relaxation began in space group Cmcm with 32 atoms in the primitive cell, and ended within 0.03 Å of the higher symmetry of space group P6_3/mmc.", "The crystal lies 37 meV per atom above another structure of this formula, a measured one (COD 7200689) in space group Fm-3m."]}, "run_times": {"this_property": ["Drawing of randomly displaced supercells: 3 s on 4 vCPUs (Intel Xeon).", "r²SCAN single point, 48 runs: from 13 s (96 atoms, 4 k-points) to 69 s (160 atoms, 4 k-points) on 16 vCPUs (AMD EPYC), summing to 27 min.", "r²SCAN DFPT permittivity and Born charges with their ground state (32 atoms, 49 k-points, further k-points of its own for the field's response): 66 s on 16 vCPUs (AMD EPYC).", "phono3py and FourPhonon, phonon Boltzmann transport with three-phonon scattering and randomly sampled four-phonon processes, after a fit of force constants to given forces (32 atoms, 147 three-phonon q-points): 9.7 min on 16 vCPUs (AMD EPYC).", "Together these used 10 vCPU-hours."]}}